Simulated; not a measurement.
{"formula": "C4H6N2OS", "space_group": "P2_12_12_1", "property": "orbital make-up of the electronic states", "method": {"name": "r²SCAN+rVV10, with Löwdin's projections of the states", "program": "our DFT code", "known_error": "In our tests on 61 crystals, our DFT code and VASP agreed within 0.05 eV on a centre and 1 point on a share nine times in ten, but another choice of orbitals often changes a share by 10 to 60% of itself, and typically moves a centre by 0.1 eV, or by 0.3 for an early metal's d and 0.7 for a metal's p."}, "notes": ["Our DFT code projects the states on free atoms' orbitals, made orthogonal by Löwdin's method, and our own script averages over energy, so counts and shares are approximate.", "A shell's centre is the mean energy of the middle 80% of its filled states, over all its element's atoms, and its marks are the means around their 10% and 90% points. Its count includes its share of the bonds, so a formally empty shell has one too.", "Energies are from the valence-band top, and states are counted down to −12 eV. A shell may have gaps between its marks, so its centre is a mean and needn't be a level. Weight in a distant band can pull a mark far out, and the centre too.", "The shares of the highest filled and the lowest empty state are means over any states that are degenerate with them. Those within 0.3 eV can differ, since a flatter band nearby can outweigh that state.", "The rest of the states lies in shells that aren't named, such as most elements' outer s, or in no orbital, as between the atoms.", "The remaining notes are on the crystal's structure and ground state.", "In a crystal of molecules, the gap in r²SCAN+rVV10 was typically 35 to 45% narrower than by G₀W₀ in our tests."], "caution": "Some of these results are doubtful; see the notes after them.", "structure": {"cell": {"a": 6.5, "b": 8.799, "c": 9.662}, "sites": [["C", "4a", 0.0604, 0.1552, 0.3701], ["C", "4a", 0.0883, 0.1634, 0.511], ["C", "4a", 0.1635, 0.5795, 0.6407], ["C", "4a", 0.2221, 0.0185, 0.9375], ["H", "4a", 0.0416, 0.7159, 0.1986], ["H", "4a", 0.0194, 0.2393, 0.5853], ["H", "4a", 0.1195, 0.5209, 0.7356], ["H", "4a", 0.219, 0.4989, 0.5634], ["H", "4a", 0.2075, 1.0029, 0.2225], ["H", "4a", 0.2192, 0.3347, 0.1599], ["O", "4a", 0.1347, 0.2826, 0.8246], ["N", "4a", 0.1826, 0.0388, 0.3247], ["N", "4a", 0.224, 0.0529, 0.5524], ["S", "4a", 0.0533, 0.1767, 0.9328]], "relaxed_in": "r²SCAN+rVV10", "starting_structure": "a measured one from the Crystallography Open Database"}, "values": {"filled_shells": {"C 2p": {"electrons_per_atom": 2.9, "centre_eV": -5.0, "lower_mark_eV": -9.5, "upper_mark_eV": -0.7}, "H 1s": {"electrons_per_atom": 0.6, "centre_eV": -6.41, "lower_mark_eV": -10.7, "upper_mark_eV": -3.9}, "O 2p": {"electrons_per_atom": 4.8, "centre_eV": -2.79, "lower_mark_eV": -6.3, "upper_mark_eV": -0.4}, "N 2p": {"electrons_per_atom": 3.6, "centre_eV": -5.02, "lower_mark_eV": -10.1, "upper_mark_eV": -1.8}, "S 3p": {"electrons_per_atom": 2.7, "centre_eV": -5.06, "lower_mark_eV": -8.7, "upper_mark_eV": -1.0}}, "shares_within_0.3_eV_of_the_valence_band_top_percent": {"C 2p": 46, "O 2p": 29, "S 3p": 12, "N 2p": 4, "H 1s": 1, "the rest": 7}, "shares_within_0.3_eV_of_the_conduction_band_bottom_percent": {"C 2p": 36, "N 2p": 28, "S 3p": 14, "O 2p": 5, "H 1s": 2, "the rest": 15}, "shares_of_the_highest_filled_state_percent": {"C 2p": 50, "O 2p": 27, "S 3p": 11, "N 2p": 4, "H 1s": 1, "the rest": 6}, "shares_of_the_lowest_empty_state_percent": {"C 2p": 39, "N 2p": 32, "S 3p": 10, "O 2p": 4, "H 1s": 2, "the rest": 12}}, "ground_state": {"method": "r²SCAN+rVV10", "program": "our DFT code", "energy_above_hull_meV_per_atom": 268, "magnetic_order": "none"}, "notes_on_the_results": {"notes": ["What a shell has below the lowest energy that is counted, as in the 2s bands of N, O and F, is left out, so its count can be short. That limit may run through a band here, so the marks and centres of H 1s and N 2p may depend on it.", "The remaining notes are on the crystal's structure and ground state.", "Its volume ends 8% smaller than in the measured structure from which it began. The calculation leaves out thermal and zero-point expansion."]}, "run_times": {"this_property": ["Our DFT code, r²SCAN+rVV10 single point with density of states (56 atoms, 36 k-points, 378-point k-mesh for the density of states): 1.8 min on 16 vCPUs (AMD EPYC)."]}}